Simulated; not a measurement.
{"formula": "Fe3Al5", "space_group": "P4/mmm", "property": "relaxed structure and formation energy", "method": {"name": "r²SCAN", "program": "dft", "known_error": "On magnetic metals in our tests, it missed measured formation enthalpies by 0.08 eV per atom and volumes by 2% on average. Its competing phases and elements may have used one too. Put on one zero, their energies agreed within 0.13 meV per atom in nine of ten, but about one magnetic run in fifty ended in another state."}, "notes": ["A learned potential took the relaxation's first steps, and DFT finished it. No distortion of lower symmetry was looked for, except any that an order of spins or orbitals brings, so the crystal may be unstable against one.", "The hull is built from a list of measured and predicted phases of these elements, in the same method. Most of those were relaxed by a learned potential and then loosely by DFT, which in a few left the potential's cell as it was.", "In our tests the cohesive energies of 22 transition metals missed by 0.4 eV per atom on average, and a compound carries its elements' errors in proportion.", "The states at the Fermi level are averaged over about 0.1 eV.", "A label such as Fe1 counts that element's sites, in the structure's order.", "The formation energy is relative to ferromagnetic bcc Fe and fcc Al.", "Our list of phases has no other structure of this formula, so none was compared.", "r²SCAN puts the magnetic metals Cr, Fe and Co too low in energy beside many of their compounds, so one that has been made can seem unstable, most of all where that element is among its competing phases. In our tests, the formation energies of CoSb, Co₂P, Zr₂Co, HfCo₂, FeGe, FeSi and Cr₃Si lay about 0.1 to 0.2 eV per atom above measured ones, but those of Pt's alloys with Cr or Fe (CrPt₃, FePt, FePt₃ and Fe₃Pt) lay about as far below.", "r²SCAN can give a metal moments that are too large, or that the real one lacks, and can choose the wrong order."], "values": {"formation_energy_eV_per_atom": -0.218, "energy_above_hull_meV_per_atom": 33, "cohesive_energy_eV_per_atom": 4.21, "band_gap_eV": 0.0, "states_at_fermi_level_per_eV_per_atom": 0.31, "unenhanced_sommerfeld_coefficient_mJ_per_K2_per_mol_of_atoms": 0.74, "density_g_per_cm3": 5.03, "volume_Å3_per_atom": 12.48, "magnetic_order": "antiferromagnetic", "kind_of_order_is_decided_in_this_method": true, "net_moment_μB_per_formula_unit": 0.0, "dimensions_of_bonding": 3, "is_polar": false, "nearest_neighbours_Å": {"Fe–Al": 2.44}, "neighbours": {"Fe1": "10 Al (8 at 2.47 and 2 at 2.99 Å) and 4 Fe at 2.97 Å", "Fe2": "9 Al (4 at 2.44, 4 at 2.55 and 1 at 2.93 Å) and 5 Fe (1 at 2.88 and 4 at 2.97 Å)", "Al1": "8 Fe at 2.55 Å and 6 Al (2 at 2.68 and 4 at 2.97 Å)", "Al2": "5 Fe (4 at 2.44 and 1 at 2.99 Å) and 9 Al (1 at 2.68, 4 at 2.69 and 4 at 2.97 Å)", "Al3": "5 Fe (4 at 2.47 and 1 at 2.93 Å) and 9 Al (1 at 2.61, 4 at 2.69 and 4 at 2.97 Å)"}, "lowest_mixture_of_other_formulas": [{"formula": "FeAl2", "space_group": "I4/mmm", "share_of_atoms": 0.562, "formation_energy_eV_per_atom": -0.251, "structure_is_by_analogy": true}, {"formula": "Fe3Al4", "space_group": "C2/m", "share_of_atoms": 0.438, "formation_energy_eV_per_atom": -0.251, "structure_is_by_analogy": true}], "energy_above_that_mixture_meV_per_atom": 33}, "structure": {"cell": {"a": 2.967, "c": 11.348}, "sites": [["Fe", "1a", 0, 0, 0], ["Fe", "2h", 0.5, 0.5, 0.3729], ["Al", "1b", 0, 0, 0.5], ["Al", "2g", 0, 0, 0.2638], ["Al", "2h", 0.5, 0.5, 0.1149]], "relaxed_in": "r²SCAN", "before_relaxation": {"source": "a guess, made by putting other elements into another crystal's structure, and relaxing or resizing it with learned potentials", "space_group": "P4/mmm", "cell": {"a": 2.932, "c": 11.339}, "sites": [["Fe", "1a", 0, 0, 0], ["Fe", "2h", 0.5, 0.5, 0.3736], ["Al", "1b", 0, 0, 0.5], ["Al", "2g", 0, 0, 0.2663], ["Al", "2h", 0.5, 0.5, 0.1158]]}}, "notes_on_the_results": {"notes": ["The relaxed crystal is itself among the listed phases, one built by analogy with a form of V₅Fe₃."]}, "run_times": {"relaxation_and_ground_state": ["The learned potential PET-OMat, first guess at the structure, which DFT may not use (8 atoms): 8 s on 4 vCPUs (AMD EPYC).", "r²SCAN single point, 16 runs: from 4 s (8 atoms, 98 k-points, spin-polarised) to 18 s (16 atoms, 162 k-points, spin-polarised, light settings) on 4 vCPUs (AMD EPYC), summing to 2.5 min.", "r²SCAN single point, 4 runs (16 atoms, spin-polarised): from 5 s (216 k-points, light settings) to 13 s (432 k-points) on 16 vCPUs (AMD EPYC), summing to 39 s.", "r²SCAN relaxation, 6 runs (spin-polarised): from 5 s (8 atoms, 392 k-points, 2 steps) to 13 s (16 atoms, 196 k-points, 6 steps) on 16 vCPUs (AMD EPYC), summing to 54 s.", "r²SCAN relaxation (8 atoms, 392 k-points, 6 steps): 9 s on 4 vCPUs (AMD EPYC).", "r²SCAN single point (16 atoms, 432 k-points, spin-polarised): 27 s on 16 vCPUs (AMD EPYC).", "r²SCAN single point with band energies (16 atoms, 432 k-points, bands at 121 k-points, spin-polarised): 28 s on 16 vCPUs (AMD EPYC).", "Together these used 51 vCPU-minutes."]}}